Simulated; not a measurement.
{"material": "amorphous SiO₂/largely crystalline HfO₂ with an oxide layer of 50% Gd and 50% Tm", "family": "dipole layers between amorphous silica and largely crystalline hafnia", "design": {"dopant": "Tm", "codopant": "Gd", "share": 50}, "added_cations_1e14_per_cm2": {"Gd": 3.63, "Tm": 3.63}, "method": "Learned potentials made this structure. NEP89 quenched the two films, and PET-MAD relaxed them, and then, with every mass set to 25 u, melted the middle of the stack at 5000 K, held it at 3200 K for 4.5 ps, cooled it to 1400 K in 9 ps and then to 100 K, and relaxed it. r²SCAN in VASP at 420 eV (PAW, Γ point, dipole correction) then relaxed it for up to 12 steps, towards 0.12 eV/Å. Atoms tagged 0 stayed where the potentials put them, and those tagged 2 moved as one body. A threshold shift is the vacuum step of a blank, which is the same stack with a layer of HfO₂, less this stack's. The learned potential is poor for open 4f shells, so it melted Y in place of Gd, and only the DFT relaxation tells the two apart. There Gd is trivalent, with its 4f electrons held in the core, so their levels are left out of the gap. The learned potential is poor for open 4f shells, so it melted Lu in place of Tm, and only the DFT relaxation tells the two apart. There Tm is trivalent, with its 4f electrons held in the core, so their levels are left out of the gap. Our DFT code has no PAW file of Eu, Gd or Yb with 4f in the core, so VASP calculated these cells. The undoped ones are our DFT code's.", "check_against_measurements": "This method missed its check: for six elements, differences between mean shifts were 0.32 V off, where 0.25 was allowed and predicting no change gives 0.44. That supports a large change's direction, and not its size. The other quantities are unchecked. Measured with Gd alone, in other stacks: about −0.35 V from a cap of unknown dose, though +0.11 V without the gate's silicon overlayer (Caraveo-Frescas et al., Applied Physics Letters, 2012). No measured shift was compared for Tm.", "limits": "There is no silicon channel, gate metal or fixed charge, and the layer was put at the interface by hand. The potentials have no explicit long-range electrostatics. PET-MAD's energies favour large dipoles more than r²SCAN's do, so it probably exaggerates differences between layers. The slab's free faces can set its gap. The melt's height is fixed by an assumed volume for each oxide, which the added thickness mostly repeats.", "note": "This is one small glass. Its step scatters from glass to glass by 0.6 to 1.2 V, depending on the layer, so only the mean of many is a prediction. A state's shares are of its weight inside VASP's PAW spheres, and another division would give other shares.", "caution": "Some of these results are doubtful; see the notes after them.", "zero_of_the_shifts": "The blank only adds HfO₂ to HfO₂, which should shift nothing, yet its vacuum step lies 0.26 ± 0.05 V from that of the stack with no layer, for an unknown cause. So the zero of these shifts is unsure by about that much, and those from the blank were mostly more negative than the measured ones.", "threshold_shift_of_all_cells_V": {"mean": -0.281, "standard_error": 0.082, "cells": 128, "mean_from_the_stack_with_no_layer": -0.016}, "r2SCAN": {"vacuum_step_hafnia_less_silica_eV": -0.327, "slab_gap_eV": 3.912, "highest_filled_state_shares": {"Si": 0.0, "O": 0.94, "Hf": 0.06, "Gd": 0.0, "Tm": 0.0}, "lowest_empty_state_shares": {"Si": 0.03, "O": 0.21, "Hf": 0.28, "Gd": 0.43, "Tm": 0.05}, "threshold_shift_V": -1.065, "largest_force_left_eV_per_angstrom": 0.092, "dopants": {"Gd": {"effective_coordination_number": 5.09, "oxygen_bond_angstrom": 2.29, "share_of_its_oxygens_on_Si": 0.45, "share_of_its_oxygens_on_Hf": 0.65}, "Tm": {"effective_coordination_number": 5.36, "oxygen_bond_angstrom": 2.215, "share_of_its_oxygens_on_Si": 0.21, "share_of_its_oxygens_on_Hf": 0.79}}, "Si_O_Si_bridges": 43, "oxygens_on_one_Si": 10, "O_O_bonds": 0}, "structure_from_the_learned_potentials": {"cell_angstrom": [10.5, 10.5, 29.0], "elements": "Si O O O O O O O O O Si Si O Si O O O O O Si O O Si Si Si O O Si O O O O O Si Si Si Si O O O Si O Si O O Si O Si O O O O O O O Si Si O O Si O Si Si O O Si O O O O O Si Hf Hf O Hf Hf O O O Hf O Hf O O O O O O O O O O O Hf Hf O O O O O O O O O O O Hf O O O Hf O Hf Hf O Hf O O Hf O Hf Hf O O Hf O O Hf O O Hf Hf O Hf O O O Hf O Hf O O Hf Gd Tm Tm O Gd O O Gd O Gd O O O O O O Tm O Tm O", "tags": "01001000000011111010000110011010001111010101011010101011001001100001111011121212221222222221112211222112122112121211121212221112211121211112122111111111111111111111", "positions_angstrom": [[1.001, 0.464, 6.298], [0.687, 9.136, 10.063], [0.733, 9.462, 5.671], [10.414, 1.648, 5.957], [2.818, 7.637, 10.462], [9.079, 9.995, 8.635], [3.467, 5.588, 7.51], [7.79, 6.24, 5.31], [2.524, 7.428, 5.685], [0.857, 7.606, 7.623], [3.625, 1.691, 6.762], [9.263, 5.832, 5.893], [4.396, 1.027, 13.291], [3.836, 8.765, 11.005], [3.01, 9.806, 11.882], [6.918, 4.308, 12.195], [7.315, 6.724, 11.797], [1.061, 4.887, 7.86], [8.125, 1.053, 12.429], [0.24, 6.236, 8.253], [2.949, 3.075, 7.248], [9.174, 3.035, 7.99], [0.988, 7.881, 6.021], [7.888, 5.21, 11.299], [2.718, 3.418, 11.185], [4.939, 6.402, 5.362], [7.831, 2.153, 5.932], [9.14, 1.737, 11.352], [0.396, 6.536, 9.835], [4.55, 7.909, 7.442], [5.005, 1.63, 10.369], [6.599, 3.22, 7.99], [0.977, 0.293, 7.904], [2.572, 4.368, 8.123], [3.927, 4.278, 13.683], [0.055, 10.357, 9.222], [0.066, 4.324, 12.402], [7.392, 9.022, 10.503], [10.41, 6.859, 5.3], [5.136, 8.196, 11.906], [3.802, 6.824, 6.477], [7.999, 2.407, 10.308], [9.294, 2.764, 6.366], [7.839, 4.847, 9.711], [5.089, 1.95, 6.094], [6.423, 7.822, 10.977], [2.905, 3.897, 9.653], [7.906, 3.385, 8.967], [1.537, 4.398, 11.722], [3.947, 0.714, 7.995], [1.109, 8.03, 15.559], [9.305, 6.053, 7.517], [10.205, 0.979, 10.382], [6.349, 5.993, 7.472], [4.065, 3.718, 12.107], [2.879, 0.722, 12.646], [7.565, 9.588, 8.966], [6.233, 4.165, 5.535], [0.293, 4.897, 13.902], [6.339, 5.727, 5.865], [6.504, 0.295, 8.74], [4.967, 0.507, 9.23], [1.175, 7.708, 10.706], [2.498, 0.951, 5.85], [7.126, 8.416, 7.947], [6.422, 2.822, 6.403], [9.533, 4.225, 5.64], [9.428, 5.25, 11.733], [5.764, 7.031, 9.74], [2.404, 1.871, 11.572], [4.557, 9.538, 9.799], [5.906, 7.376, 8.177], [10.3, 1.121, 17.606], [8.676, 4.127, 19.382], [8.32, 0.864, 17.454], [8.621, 7.179, 23.271], [4.106, 7.662, 16.518], [1.617, 8.434, 21.687], [2.752, 7.897, 18.065], [1.62, 0.459, 21.881], [3.37, 9.846, 22.17], [5.12, 8.434, 21.689], [4.957, 0.007, 15.063], [10.373, 6.03, 23.694], [3.37, 3.223, 23.642], [8.62, 5.707, 21.885], [10.37, 8.469, 23.643], [5.118, 3.183, 21.685], [6.866, 3.222, 23.641], [6.869, 8.472, 23.646], [3.371, 0.783, 23.695], [5.524, 1.268, 18.925], [0.229, 7.434, 18.853], [8.043, 8.571, 17.759], [3.37, 4.594, 22.17], [10.37, 9.844, 22.173], [6.595, 9.622, 14.515], [5.155, 9.553, 17.189], [10.371, 3.221, 23.64], [6.869, 0.782, 23.7], [1.62, 3.184, 21.685], [7.21, 9.563, 19.964], [10.445, 4.779, 20.107], [3.371, 6.032, 23.698], [8.287, 6.203, 19.13], [8.619, 8.434, 21.689], [5.122, 0.458, 21.881], [6.661, 3.404, 15.991], [2.855, 6.182, 16.017], [5.119, 5.708, 21.882], [5.093, 3.671, 17.395], [6.87, 9.845, 22.175], [1.367, 10.262, 17.839], [1.622, 7.179, 23.269], [4.998, 3.215, 19.392], [6.751, 4.064, 19.96], [1.602, 9.996, 15.543], [8.619, 0.458, 21.886], [3.42, 4.361, 20.056], [5.121, 1.93, 23.269], [2.88, 2.294, 18.649], [8.62, 1.93, 23.27], [5.119, 7.18, 23.271], [6.868, 6.033, 23.695], [0.61, 2.539, 16.455], [6.83, 10.293, 18.199], [8.135, 4.004, 17.433], [10.371, 0.782, 23.696], [1.621, 1.931, 23.268], [2.742, 3.632, 14.491], [10.244, 9.675, 20.005], [1.543, 8.87, 19.526], [6.868, 4.595, 22.17], [6.147, 1.45, 15.777], [10.371, 4.595, 22.17], [5.829, 6.848, 16.018], [7.646, 5.16, 15.152], [3.905, 5.9, 13.538], [8.804, 8.139, 19.591], [1.623, 5.709, 21.878], [1.545, 3.607, 19.549], [3.366, 8.473, 23.64], [8.619, 3.184, 21.686], [1.199, 6.583, 17.251], [6.187, 6.086, 13.907], [1.779, 6.624, 14.01], [3.636, 0.356, 18.268], [3.205, 9.843, 20.041], [8.244, 0.53, 14.796], [10.223, 2.514, 19.064], [5.393, 3.935, 14.357], [7.889, 6.476, 16.972], [8.296, 2.643, 14.994], [6.063, 2.266, 12.063], [3.196, 0.877, 16.158], [9.977, 5.994, 16.476], [0.986, 7.494, 12.278], [10.012, 2.81, 12.216], [3.577, 8.901, 15.066], [10.202, 0.078, 15.703], [2.756, 3.13, 16.538], [1.66, 4.679, 17.841], [9.749, 4.05, 15.605], [1.802, 0.425, 13.795]]}, "structure_after_r2SCAN": {"cell_angstrom": [10.5, 10.5, 29.0], "elements": "Si O O O O O O O O O Si Si O Si O O O O O Si O O Si Si Si O O Si O O O O O Si Si Si Si O O O Si O Si O O Si O Si O O O O O O O Si Si O O Si O Si Si O O Si O O O O O Si Hf Hf O Hf Hf O O O Hf O Hf O O O O O O O O O O O Hf Hf O O O O O O O O O O O Hf O O O Hf O Hf Hf O Hf O O Hf O Hf Hf O O Hf O O Hf O O Hf Hf O Hf O O O Hf O Hf O O Hf Gd Tm Tm O Gd O O Gd O Gd O O O O O O Tm O Tm O", "tags": "01001000000011111010000110011010001111010101011010101011001001100001111011121212221222222221112211222112122112121211121212221112211121211112122111111111111111111111", "positions_angstrom": [[1.001, 0.464, 6.298], [0.699, 9.155, 10.03], [0.733, 9.462, 5.671], [10.414, 1.648, 5.957], [2.782, 7.64, 10.508], [9.079, 9.995, 8.635], [3.467, 5.588, 7.51], [7.79, 6.24, 5.31], [2.524, 7.428, 5.685], [0.857, 7.606, 7.623], [3.625, 1.691, 6.762], [9.263, 5.832, 5.893], [4.194, 1.139, 13.31], [3.803, 8.777, 11.03], [2.988, 9.825, 11.902], [6.773, 4.34, 12.122], [7.293, 6.742, 11.772], [1.061, 4.887, 7.86], [8.057, 1.016, 12.386], [0.24, 6.236, 8.253], [2.949, 3.075, 7.248], [9.174, 3.035, 7.99], [0.988, 7.881, 6.021], [7.798, 5.21, 11.265], [2.614, 3.417, 11.143], [4.939, 6.402, 5.362], [7.831, 2.153, 5.932], [9.092, 1.713, 11.349], [0.37, 6.55, 9.828], [4.55, 7.909, 7.442], [4.977, 1.627, 10.376], [6.599, 3.22, 7.99], [0.977, 0.293, 7.904], [2.572, 4.368, 8.123], [3.728, 4.342, 13.592], [0.048, 10.374, 9.219], [-0.036, 4.3, 12.379], [7.38, 9.03, 10.498], [10.41, 6.859, 5.3], [5.113, 8.181, 11.914], [3.802, 6.824, 6.477], [7.999, 2.421, 10.296], [9.294, 2.764, 6.366], [7.789, 4.86, 9.669], [5.089, 1.95, 6.094], [6.404, 7.838, 10.966], [2.875, 3.913, 9.638], [7.906, 3.385, 8.967], [1.41, 4.378, 11.657], [3.947, 0.714, 7.995], [0.9, 8.196, 15.489], [9.305, 6.053, 7.517], [10.182, 0.984, 10.378], [6.349, 5.993, 7.472], [3.94, 3.736, 12.058], [2.736, 0.761, 12.606], [7.565, 9.588, 8.966], [6.233, 4.165, 5.535], [0.129, 4.928, 13.86], [6.339, 5.727, 5.865], [6.504, 0.295, 8.74], [4.962, 0.504, 9.241], [1.131, 7.73, 10.696], [2.498, 0.951, 5.85], [7.126, 8.416, 7.947], [6.422, 2.822, 6.403], [9.533, 4.225, 5.64], [9.342, 5.201, 11.666], [5.741, 7.04, 9.736], [2.308, 1.858, 11.461], [4.543, 9.535, 9.82], [5.906, 7.376, 8.177], [10.074, 1.288, 17.59], [8.365, 4.406, 19.27], [8.119, 1.109, 17.352], [8.302, 7.511, 23.08], [3.847, 7.826, 16.502], [1.298, 8.766, 21.496], [2.464, 8.038, 18.019], [1.302, 0.791, 21.691], [3.051, 10.178, 21.98], [4.801, 8.766, 21.498], [4.737, 0.148, 15.087], [10.054, 6.362, 23.504], [3.051, 3.555, 23.451], [8.301, 6.039, 21.694], [10.051, 8.801, 23.453], [4.8, 3.515, 21.495], [6.547, 3.554, 23.45], [6.55, 8.804, 23.456], [3.052, 1.115, 23.504], [5.272, 1.594, 18.802], [-0.104, 7.719, 18.67], [7.74, 8.877, 17.606], [3.051, 4.926, 21.98], [10.051, 10.176, 21.982], [6.352, 9.798, 14.435], [4.88, 9.75, 17.139], [10.052, 3.553, 23.449], [6.55, 1.114, 23.509], [1.302, 3.516, 21.495], [6.909, 9.884, 19.801], [10.143, 5.071, 19.928], [3.052, 6.364, 23.507], [7.998, 6.489, 18.982], [8.3, 8.766, 21.498], [4.803, 0.79, 21.69], [6.386, 3.549, 15.939], [2.626, 6.344, 15.962], [4.8, 6.04, 21.691], [4.786, 3.916, 17.253], [6.551, 10.177, 21.984], [1.186, 10.47, 17.736], [1.303, 7.511, 23.078], [4.687, 3.524, 19.261], [6.425, 4.415, 19.789], [1.392, 10.168, 15.479], [8.3, 0.79, 21.695], [3.101, 4.684, 19.875], [4.802, 2.262, 23.078], [2.597, 2.567, 18.551], [8.301, 2.262, 23.08], [4.801, 7.512, 23.08], [6.55, 6.365, 23.504], [0.327, 2.688, 16.381], [6.551, 10.621, 18.049], [7.858, 4.179, 17.334], [10.052, 1.114, 23.505], [1.302, 2.263, 23.078], [2.514, 3.718, 14.367], [9.951, 9.982, 19.788], [1.259, 9.096, 19.374], [6.55, 4.927, 21.98], [5.917, 1.557, 15.889], [10.052, 4.927, 21.979], [5.547, 7.064, 15.889], [7.363, 5.296, 15.076], [3.659, 5.962, 13.427], [8.493, 8.451, 19.421], [1.304, 6.041, 21.688], [1.229, 3.877, 19.405], [3.047, 8.805, 23.45], [8.3, 3.516, 21.496], [0.898, 6.806, 17.144], [5.922, 6.253, 13.801], [1.568, 6.68, 13.991], [3.39, 0.631, 18.182], [2.889, 10.1, 19.899], [8.066, 0.645, 14.776], [9.963, 2.755, 18.966], [5.176, 4.03, 14.294], [7.63, 6.741, 16.822], [7.961, 2.797, 14.836], [5.99, 2.27, 12.128], [2.951, 1.075, 16.052], [9.724, 6.19, 16.282], [0.839, 7.558, 12.248], [9.932, 2.775, 12.256], [3.355, 9.063, 15.057], [10.012, 0.209, 15.702], [2.459, 3.361, 16.438], [1.314, 4.891, 17.674], [9.44, 4.187, 15.534], [1.577, 0.486, 13.678]]}, "notes_on_the_results": {"known_limit": "Where our DFT code holds a lanthanide's 4f shell in the core, it uses pslibrary's PAW files with an added f projector. That projector was set by agreement with VASP, so a repeat in VASP isn't wholly independent. "}, "run_times": ["melt and quench of 2 cells with the learned potential PET-MAD, 64 runs (164 atoms): 3,252 to 5,712 s each on 4 vCPUs (AMD EPYC, Intel Xeon).", "r²SCAN relaxation in VASP, 128 runs (164 atoms): 1,380 to 11,804 s each on 16 vCPUs (AMD EPYC, Intel Xeon).", "HSE06 single point in VASP, 4 runs (164 atoms): 1,364 to 2,276 s each on 16 vCPUs (AMD EPYC)."]}